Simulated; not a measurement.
{"material": "amorphous SiO₂/largely crystalline HfO₂ with an oxide layer of 50% Sc and 50% Y", "family": "dipole layers between amorphous silica and largely crystalline hafnia", "design": {"dopant": "Y", "codopant": "Sc", "share": 50}, "added_cations_1e14_per_cm2": {"Sc": 3.63, "Y": 3.63}, "method": "Learned potentials made this structure. NEP89 quenched the two films, and PET-MAD relaxed them, and then, with every mass set to 25 u, melted the middle of the stack at 5000 K, held it at 3200 K for 4.5 ps, cooled it to 1400 K in 9 ps and then to 100 K, and relaxed it. r²SCAN at 500 eV (PAW, Γ point, dipole correction) then relaxed it for up to 12 steps, towards 0.12 eV/Å. Atoms tagged 0 stayed where the potentials put them, and those tagged 2 moved as one body. The undoped stacks' and crystalline oxides' values were calculated beforehand in the DFT code, with the same PAW files. A threshold shift is the vacuum step of a blank, which is the same stack with a layer of HfO₂, less this stack's.", "check_against_measurements": "This method missed its check: for six elements, differences between mean shifts were 0.32 V off, where 0.25 was allowed and predicting no change gives 0.44. That supports a large change's direction, and not its size. The other quantities are unchecked. Measured with Sc alone, in other stacks: −0.05 V for a whole film of its oxide, with fixed charge taken out (Adachi et al., ECS Transactions 11(4), 157, 2007). Measured with Y alone, in other stacks: −0.14 V for 0.1 nm of its oxide, and −0.22 V for 0.7 nm (Zheng et al., IEEE Transactions on Electron Devices, 2022).", "limits": "There is no silicon channel, gate metal or fixed charge, and the layer was put at the interface by hand. The potentials have no explicit long-range electrostatics. PET-MAD's energies favour large dipoles more than r²SCAN's do, so it probably exaggerates differences between layers. The slab's free faces can set its gap. The melt's height is fixed by an assumed volume for each oxide, which the added thickness mostly repeats.", "note": "This is one small glass. Its step scatters from glass to glass by 0.6 to 1.2 V, depending on the layer, so only the mean of many is a prediction. A state's shares are as the DFT code divides it among the atoms, and another division would give other shares.", "zero_of_the_shifts": "The blank only adds HfO₂ to HfO₂, which should shift nothing, yet its vacuum step lies 0.26 ± 0.05 V from that of the stack with no layer, for an unknown cause. So the zero of these shifts is unsure by about that much, and those from the blank were mostly more negative than the measured ones.", "threshold_shift_of_all_cells_V": {"mean": -0.287, "standard_error": 0.081, "cells": 128, "mean_from_the_stack_with_no_layer": -0.023}, "r2SCAN": {"vacuum_step_hafnia_less_silica_eV": -1.179, "slab_gap_eV": 4.4, "highest_filled_state_shares": {"Si": 0.0, "O": 0.95, "Hf": 0.04, "Y": 0.0, "Sc": 0.0}, "lowest_empty_state_shares": {"Si": 0.0, "O": 0.37, "Hf": 0.22, "Y": 0.15, "Sc": 0.26}, "threshold_shift_V": -0.301, "largest_force_left_eV_per_angstrom": 0.407, "dopants": {"Sc": {"effective_coordination_number": 4.93, "oxygen_bond_angstrom": 2.077, "share_of_its_oxygens_on_Si": 0.3, "share_of_its_oxygens_on_Hf": 0.7}, "Y": {"effective_coordination_number": 4.93, "oxygen_bond_angstrom": 2.241, "share_of_its_oxygens_on_Si": 0.73, "share_of_its_oxygens_on_Hf": 0.27}}, "Si_O_Si_bridges": 40, "oxygens_on_one_Si": 16, "O_O_bonds": 0}, "structure_from_the_learned_potentials": {"cell_angstrom": [10.5, 10.5, 29.0], "elements": "Si O Si O O O O O O Si O O Si O O O Si O O O Si O O O Si O O O O O Si O Si Si Si Si Si Si O O O O O Si Si O O O Si O O Si O Si Si O O Si O Si O O O O Si O O O O O Si O O Hf O O O O O O O O Hf Hf O Hf O O Hf O O O O O O O O O Hf Hf Hf Hf Hf Hf Hf O Hf O O O O O Hf Hf Hf Hf O O O Hf O O O Hf O O O Hf O O O O O Hf Hf O O O O Hf O Hf O O O Y Y Y Sc Y O O O O Sc O O O O O Sc O O Sc", "tags": "00101001100001000111111100000101000011100011011011010110011001000110111021122122111211212121211222121211122111121121221122221122221212211212122111111111111111111111", "positions_angstrom": [[4.132, 8.754, 5.948], [2.688, 8.373, 5.246], [1.613, 6.234, 11.698], [7.721, 10.191, 6.309], [8.28, 3.395, 12.747], [3.812, 10.216, 6.555], [1.936, 1.716, 6.066], [9.329, 5.386, 14.304], [2.024, 1.457, 10.904], [5.612, 3.394, 6.659], [0.353, 2.418, 8.156], [10.269, 0.332, 6.662], [8.254, 7.881, 8.483], [9.185, 2.758, 10.356], [8.756, 3.938, 7.918], [3.432, 5.638, 8.366], [9.342, 2.672, 8.749], [1.07, 2.153, 13.472], [2.782, 3.354, 18.135], [6.583, 2.485, 10.84], [3.362, 1.537, 9.917], [6.2, 4.983, 10.285], [8.121, 0.86, 12.104], [1.748, 4.734, 12.136], [0.407, 1.832, 6.617], [3.043, 1.366, 8.335], [9.001, 9.326, 8.466], [4.945, 4.82, 6.236], [0.233, 7.231, 5.567], [1.452, 6.384, 10.077], [9.237, 6.753, 6.006], [3.512, 7.934, 9.814], [8.638, 3.799, 6.291], [2.546, 6.866, 8.991], [3.883, 5.871, 6.811], [1.753, 7.31, 6.093], [4.173, 7.918, 11.308], [7.994, 10.429, 13.486], [1.629, 10.132, 12.947], [9.83, 2.774, 5.79], [2.514, 5.866, 5.916], [5.71, 3.415, 8.264], [2.577, 6.373, 15.05], [8.568, 3.949, 14.254], [7.04, 8.724, 6.09], [7.849, 6.109, 12.137], [3.074, 6.979, 12.138], [8.46, 1.379, 8.271], [5.643, 3.52, 9.878], [4.309, 9.112, 12.427], [4.424, 7.41, 6.836], [0.577, 2.517, 15.037], [5.634, 8.903, 5.285], [6.902, 6.352, 10.892], [8.107, 2.399, 11.515], [9.16, 6.843, 7.629], [8.917, 5.226, 5.578], [5.828, 3.564, 15.736], [7.85, 7.197, 9.857], [3.354, 1.25, 6.767], [6.888, 8.104, 7.611], [5.641, 7.302, 11.221], [7.098, 3.296, 5.994], [4.581, 2.198, 6.255], [8.854, 0.055, 7.421], [7.238, 4.053, 15.108], [7.994, 8.816, 13.235], [1.863, 7.658, 7.713], [0.574, 7.123, 12.573], [4.427, 0.416, 10.305], [1.99, 1.114, 12.533], [8.114, 7.74, 5.343], [9.161, 1.588, 23.7], [9.457, 6.833, 19.638], [2.811, 5.118, 20.138], [6.352, 1.585, 23.75], [9.162, 5.09, 23.698], [5.334, 8.579, 19.869], [1.422, 3.336, 21.938], [3.917, 8.586, 23.701], [8.047, 8.574, 20.018], [4.12, 8.561, 15.459], [4.341, 6.596, 16.093], [10.456, 10.334, 23.327], [5.754, 6.707, 14.782], [4.065, 3.332, 19.701], [3.912, 1.592, 23.696], [8.038, 5.102, 20.083], [7.789, 1.587, 22.227], [5.328, 1.822, 19.508], [3.953, 6.836, 21.741], [5.434, 4.725, 16.851], [9.168, 8.588, 23.701], [4.72, 3.647, 14.606], [5.517, 7.046, 17.882], [3.909, 5.09, 23.702], [6.351, 5.086, 23.751], [3.947, 3.343, 21.741], [9.243, 9.442, 16.132], [5.206, 6.837, 23.327], [6.839, 5.241, 18.342], [2.54, 5.088, 22.225], [9.335, 3.282, 19.578], [1.487, 5.019, 18.602], [4.197, 6.908, 19.611], [6.672, 3.337, 21.938], [10.459, 6.837, 23.322], [8.088, 6.821, 18.113], [7.807, 3.425, 18.16], [1.037, 1.469, 16.157], [2.633, 10.38, 18.198], [9.198, 3.336, 21.744], [1.525, 1.645, 18.124], [6.802, 8.65, 18.351], [7.789, 5.087, 22.227], [6.847, 1.471, 18.211], [9.201, 10.335, 21.743], [1.102, 5.087, 23.748], [0.06, 1.469, 19.461], [4.121, 10.344, 19.57], [1.102, 1.586, 23.754], [6.358, 8.588, 23.752], [6.675, 10.336, 21.935], [5.201, 3.337, 23.325], [10.168, 7.974, 15.105], [8.053, 1.613, 20.032], [6.677, 6.838, 21.94], [5.209, 10.335, 23.325], [1.425, 10.337, 21.939], [3.952, 10.334, 21.744], [5.588, 10.293, 18.11], [9.202, 6.838, 21.741], [0.133, 8.462, 19.816], [2.544, 8.588, 22.227], [2.538, 1.587, 22.228], [0.366, 6.574, 17.82], [5.304, 5.042, 19.63], [1.428, 6.839, 21.933], [1.37, 3.932, 15.271], [10.452, 3.336, 23.327], [2.828, 1.62, 20.093], [7.793, 8.587, 22.228], [1.108, 8.585, 23.75], [6.038, 2.176, 16.533], [0.107, 9.696, 17.557], [5.225, 0.737, 12.206], [2.87, 3.805, 13.66], [2.512, 8.433, 13.869], [1.526, 8.522, 18.399], [0.482, 5.998, 15.631], [4.134, 3.013, 10.263], [9.055, 0.254, 14.654], [2.848, 8.538, 20.034], [7.333, 8.722, 16.224], [9.133, 7.137, 13.204], [9.511, 2.872, 15.012], [0.237, 3.515, 18.034], [0.067, 5.099, 19.997], [6.439, 0.136, 13.937], [2.924, 6.679, 17.993], [9.477, 10.231, 19.608], [3.473, 1.657, 13.01], [8.169, 10.379, 17.966], [6.033, 8.622, 14.666]]}, "structure_after_r2SCAN": {"cell_angstrom": [10.5, 10.5, 29.0], "elements": "Si O Si O O O O O O Si O O Si O O O Si O O O Si O O O Si O O O O O Si O Si Si Si Si Si Si O O O O O Si Si O O O Si O O Si O Si Si O O Si O Si O O O O Si O O O O O Si O O Hf O O O O O O O O Hf Hf O Hf O O Hf O O O O O O O O O Hf Hf Hf Hf Hf Hf Hf O Hf O O O O O Hf Hf Hf Hf O O O Hf O O O Hf O O O Hf O O O O O Hf Hf O O O O Hf O Hf O O O Y Y Y Sc Y O O O O Sc O O O O O Sc O O Sc", "tags": "00101001100001000111111100000101000011100011011011010110011001000110111021122122111211212121211222121211122111121121221122221122221212211212122111111111111111111111", "positions_angstrom": [[4.132, 8.754, 5.948], [2.688, 8.373, 5.246], [1.749, 5.916, 11.587], [7.721, 10.191, 6.309], [8.068, 3.217, 12.754], [3.812, 10.216, 6.555], [1.936, 1.716, 6.066], [9.203, 5.202, 14.17], [1.91, 1.408, 10.738], [5.612, 3.394, 6.659], [0.353, 2.418, 8.156], [10.269, 0.332, 6.662], [8.254, 7.881, 8.483], [9.182, 2.839, 10.344], [8.756, 3.938, 7.918], [3.432, 5.638, 8.366], [9.342, 2.672, 8.749], [0.645, 1.887, 13.096], [2.668, 2.645, 17.546], [6.564, 2.505, 10.734], [3.325, 1.516, 9.911], [6.004, 5.037, 10.226], [8.182, 0.786, 11.813], [1.991, 4.395, 11.892], [0.407, 1.832, 6.617], [3.043, 1.366, 8.335], [9.001, 9.326, 8.466], [4.945, 4.82, 6.236], [0.233, 7.231, 5.567], [1.459, 6.277, 10.026], [9.237, 6.753, 6.006], [3.516, 7.928, 9.798], [8.638, 3.799, 6.291], [2.546, 6.866, 8.991], [3.883, 5.871, 6.811], [1.753, 7.31, 6.093], [4.158, 7.869, 11.296], [8.077, 10.185, 13.032], [1.375, 9.88, 12.516], [9.83, 2.774, 5.79], [2.514, 5.866, 5.916], [5.71, 3.415, 8.264], [2.67, 5.715, 14.491], [8.472, 3.767, 14.209], [7.04, 8.724, 6.09], [7.82, 5.875, 11.979], [3.095, 6.814, 12.017], [8.46, 1.379, 8.271], [5.577, 3.523, 9.858], [4.172, 8.994, 12.472], [4.424, 7.41, 6.836], [0.431, 2.169, 14.708], [5.634, 8.903, 5.285], [6.834, 6.314, 10.824], [8.061, 2.355, 11.409], [9.16, 6.843, 7.629], [8.917, 5.226, 5.578], [5.754, 3.038, 15.178], [7.81, 7.17, 9.831], [3.354, 1.25, 6.767], [6.888, 8.104, 7.611], [5.677, 7.356, 11.286], [7.098, 3.296, 5.994], [4.581, 2.198, 6.255], [8.854, 0.055, 7.421], [7.177, 3.913, 15.184], [8.43, 8.678, 12.596], [1.863, 7.658, 7.713], [0.653, 6.619, 12.562], [4.361, 0.425, 10.43], [1.722, 0.922, 12.3], [8.114, 7.74, 5.343], [9.077, 0.944, 23.071], [9.389, 6.185, 19.008], [2.735, 4.471, 19.487], [6.268, 0.942, 23.122], [9.078, 4.446, 23.069], [5.277, 7.936, 19.209], [1.338, 2.693, 21.31], [3.834, 7.943, 23.072], [7.979, 7.929, 19.378], [3.936, 8.149, 15.15], [4.263, 6.17, 15.602], [10.372, 9.691, 22.698], [5.642, 6.401, 14.256], [3.97, 2.688, 19.062], [3.828, 0.949, 23.067], [7.928, 4.504, 19.403], [7.706, 0.944, 21.598], [5.223, 1.153, 18.89], [3.87, 6.192, 21.113], [4.91, 4.104, 16.098], [9.084, 7.945, 23.072], [5.137, 2.891, 13.706], [5.533, 6.383, 17.29], [3.826, 4.447, 23.073], [6.267, 4.442, 23.123], [3.863, 2.7, 21.112], [9.248, 9.158, 15.684], [5.122, 6.193, 22.698], [6.81, 4.583, 17.607], [2.457, 4.444, 21.596], [9.251, 2.638, 18.997], [1.389, 4.322, 17.965], [4.151, 6.252, 18.995], [6.588, 2.694, 21.309], [10.375, 6.193, 22.694], [8.055, 6.173, 17.444], [7.731, 2.75, 17.586], [0.934, 0.955, 15.626], [2.646, 9.719, 17.572], [9.114, 2.692, 21.115], [1.389, 0.911, 17.628], [6.791, 8.015, 17.707], [7.705, 4.444, 21.598], [6.765, 0.857, 17.64], [9.117, 9.692, 21.114], [1.019, 4.444, 23.12], [-0.021, 0.876, 19.055], [4.096, 9.703, 18.943], [1.018, 0.942, 23.126], [6.275, 7.945, 23.124], [6.592, 9.692, 21.306], [5.118, 2.694, 22.696], [10.492, 7.817, 14.783], [7.934, 0.969, 19.438], [6.593, 6.195, 21.312], [5.125, 9.692, 22.696], [1.342, 9.694, 21.31], [3.868, 9.69, 21.115], [5.566, 9.649, 17.458], [9.118, 6.195, 21.112], [0.052, 7.82, 19.229], [2.461, 7.945, 21.598], [2.454, 0.944, 21.599], [0.323, 5.979, 17.272], [5.234, 4.347, 18.869], [1.344, 6.195, 21.304], [1.333, 3.521, 15.005], [10.368, 2.692, 22.698], [2.738, 0.95, 19.477], [7.71, 7.944, 21.599], [1.025, 7.942, 23.121], [5.956, 1.637, 15.942], [0.121, 9.407, 17.195], [5.117, 0.907, 12.324], [3.0, 3.598, 13.537], [2.216, 8.305, 13.629], [1.474, 7.935, 17.865], [0.585, 5.674, 15.097], [4.089, 2.989, 10.277], [8.973, 0.053, 14.338], [2.789, 7.896, 19.434], [7.418, 8.243, 15.572], [9.157, 6.903, 12.914], [9.409, 2.677, 14.926], [0.14, 2.802, 17.506], [-0.008, 4.453, 19.378], [6.496, -0.324, 13.449], [2.87, 6.129, 17.387], [9.429, 9.624, 19.056], [3.122, 1.369, 13.027], [8.13, 9.807, 17.411], [5.736, 8.326, 14.183]]}, "run_times": ["melt and quench of 2 cells with the learned potential PET-MAD, 64 runs (164 atoms): 2,066 to 5,312 s each on 4 vCPUs (AMD EPYC, Intel Xeon).", "r²SCAN relaxation, 128 runs (164 atoms): 88 to 698 s each on 16 vCPUs (AMD EPYC, Intel Xeon).", "HSE06 single point, 4 runs (164 atoms): 453 to 908 s each on 16 vCPUs (AMD EPYC, Intel Xeon)."]}